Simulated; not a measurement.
{"formula": "Mg8RhPd2", "space_group": "Immm", "property": "orbital make-up of the electronic states", "method": {"name": "r²SCAN, with Löwdin's projections of the states", "program": "our DFT code", "known_error": "In our tests on 61 crystals, our DFT code and VASP agreed within 0.05 eV on a centre and 1 point on a share nine times in ten, but another choice of orbitals often changes a share by 10 to 60% of itself, and typically moves a centre by 0.1 eV, or by 0.3 for an early metal's d and 0.7 for a metal's p."}, "notes": ["Our DFT code projects the states on free atoms' orbitals, made orthogonal by Löwdin's method, and our own script averages over energy, so counts and shares are approximate.", "A shell's centre is the mean energy of the middle 80% of its filled states, over all its element's atoms, and its marks are the means around their 10% and 90% points. Its count includes its share of the bonds, so a formally empty shell has one too.", "Energies are from the Fermi level, and states are counted down to −12 eV. A shell may have gaps between its marks, so its centre is a mean and needn't be a level. Weight in a distant band can pull a mark far out, and the centre too.", "Densities of states are of both spins, and are converged to about 5%, except beside narrow peaks and in dips. Those at the Fermi level are averaged over about 0.1 eV, so beside a steep edge they take in its tail."], "caution": "Some of these results are doubtful; see the notes after them.", "structure": {"cell": {"a": 4.391, "b": 7.397, "c": 12.302}, "sites": [["Mg", "4g", 0, 0.3093, 0], ["Mg", "4i", 0, 0, 0.1392], ["Mg", "8l", 0, 0.2196, 0.3449], ["Rh", "2b", 0, 0.5, 0.5], ["Pd", "4j", 0.5, 0, 0.3018]], "relaxed_in": "r²SCAN", "starting_structure": "a calculated one from the Alexandria database"}, "values": {"filled_shells": {"Rh 4d": {"electrons_per_atom": 9.0, "centre_eV": -1.99, "lower_mark_eV": -3.0, "upper_mark_eV": -1.1}, "Pd 4d": {"electrons_per_atom": 9.7, "centre_eV": -3.27, "lower_mark_eV": -4.0, "upper_mark_eV": -2.4}}, "states_at_the_fermi_level_per_eV_per_atom": 0.38, "mean_states_per_eV_per_atom_in_ranges_from_the_fermi_level": {"−1.5 to 0 eV": 0.4, "−0.3 to 0 eV": 0.4, "0 to 0.3 eV": 0.33, "0 to 1.5 eV": 0.31}, "shares_at_the_fermi_level_percent": {"Rh 4d": 11, "Pd 4d": 5, "the rest": 84}, "states_at_the_fermi_level_per_eV_per_atom_of_its_element": {"Rh 4d": 0.45, "Pd 4d": 0.11}}, "ground_state": {"method": "r²SCAN", "program": "our DFT code", "energy_above_hull_meV_per_atom": 23, "magnetic_order": "none"}, "notes_on_the_results": {"notes": ["Within 1.5 eV of the Fermi level the density of states, per eV and atom and averaged over about 0.1 eV, is highest (0.50) at the lower end of that range. Within 1.5 eV of the Fermi level it is lowest (0.29) at the upper end of that range.", "The rest of the states lies in shells that aren't named, such as most elements' outer s, or in no orbital, as between the atoms. At the Fermi level it is so large that the named shells are a poor description. Most metals' empty p shells aren't projected on, so their neighbours' counts and shares take in part of that weight."]}, "run_times": {"this_property": ["Our DFT code, r²SCAN single point with density of states (11 atoms, 9×9×9 k-mesh, 16×16×16 k-mesh for the density of states): 49 s on 16 vCPUs (AMD EPYC)."]}}